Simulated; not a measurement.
{"series": "Selective deposition: a molecule's loss from a layer of HCOOH [formic acid] on amorphous Si₃N₄ with 4.3 NH₂ and 4.3 NH per nm², by each co-reactant", "what_changes": "the co-reactant", "about": "These values are gathered from the members' own records, and the series may have further members that aren't given here. A pair of members is compared in the methods that have both. The methods disagree on it if two put it in opposite orders, each by more than any stated margin, and it's otherwise too close to tell if one is within that margin. Signs are counted likewise. A percentage is null where the mean size is within the margin. Agreement between methods doesn't show that they're right.", "quantities": [{"quantity": "the energy of the fastest reaction's top, from the reactants, in eV", "methods_and_checks": ["Each member is the first loss from one small, full layer, of a molecule from its better-held half (or of the nearest pairs, for a disulfide). A molecule's going back as it came is left out of the losses by heat. Which sorts were searched depends on what lies near those molecules, such as a proton of the face's, so a difference between members may be their packings' doing. A lower path, or another reaction altogether, may exist. Plane-wave PAW DFT on slabs in the DFT code. Learned potentials proposed the structures, r²SCAN+rVV10 converged them, and any other method is a single point on those. Energies have no zero-point terms. The fastest of the searched reactions is taken for each member, by transition-state theory at 250 °C and 10 Pa, so its sort can change along the series. No rate can exceed the gas's collisions with a site. A star marks what is bound to the surface, and an amorphous face is one small patch, whose sites may not be typical. A product can fall back until its by-product leaves, or until a further step uses it up, which is assumed to take a second. An H atom that splits off an arriving molecule on a metal is assumed not to return. This method's transition states missed our check against measurements: r²SCAN+rVV10 put 18 of 19, mostly of small molecules on silicon and metals, lower against the gas than experiments do, and was off by 0.38 eV on average (76% of their mean size, or 3.7 decades in a rate at 250 °C), and rev-vdW-DF2 by 0.30 eV (59%). A second check judged r²SCAN+rVV10's mean errors by pass marks that we fixed beforehand. Its measurements are mostly of small molecules, and its desorptions mostly of weakly bound ones, near 200 K. The 55 free-energy barriers to desorption from metals were 22% off, mostly too high, which passes, but is no better than guessing one value for all (rev-vdW-DF2 was 30% off, mostly too low, and misses). Without Au and Ag r²SCAN+rVV10's error is 32%, which would miss. The 31 on bare oxides and graphite were 18% off, which passes (rev-vdW-DF2 was 29% off, and misses). The 20 prefactors of desorption were 1.5 decades off, mostly too high, which only just passes, but is no better than guessing one value for all. The 16 free-energy barriers to a first reaction on metals were 26% off, mostly too low, which misses (rev-vdW-DF2 was 26% off, mostly too low, and misses). The 14 free-energy barriers to a layer's decomposition on metals were 51% off, mostly too high, which misses, and is no better than guessing one value for all (rev-vdW-DF2 was 50% off, and misses). The worst was four times too high, in a perfect layer that left its fragments no free site, and 3 more layers gave no value. The 10 chances that a precursor reacts at a collision were 4.2 decades off, too high in 8, which misses, and is no better than guessing one value for all (rev-vdW-DF2 was 4.0 decades off, too high in 8, and misses). About half of those references are our estimates from the dose that saturates a face, whereas the calculation is for its best site. The 12 chances that H₂ or CH₄ reacts at a collision with a metal were 1.6 decades off, too high in 12, which passes (rev-vdW-DF2 was 1.0 decades off, too high in 10, and passes). The 43 full layers' densities were 27% off, which misses. On metals the outcome was right for 42 of 43 molecules that react on heating, and 18 of 27 that leave whole, which misses. Another 5 of its slowest cases hadn't ended. No rate was checked for a precursor of Mo, Ru or Hf, on a native oxide, or for any precursor on a layer. These are calculated steps on ideal slabs, and no forecast of whether or where a film grows, even where the methods agree. A rule that we built on such steps called 22 of 50 published cases of selective deposition rightly (44%), where always saying “no selectivity” gets 25."], "members": [{"member": "H₂ [hydrogen]", "note": "CHO₂* + H₂ → HCOOH + H*. The layer is crowded, in that its weakest molecule gains 0.3 eV less than a lone one in r²SCAN+rVV10. Any one molecule's loss can relieve that, so a fast loss may only thin the layer.", "r²SCAN+rVV10": 1.89, "rev-vdW-DF2": 1.84, "optB88-vdW": 1.91, "HSE06-D3(BJ)": 1.87, "ωB97M-V": 2.09}, {"member": "H₂O [water]", "note": "CHO₂* + H₂O → HCOOH + OH*. The layer is crowded, in that its weakest molecule gains 0.3 eV less than a lone one in r²SCAN+rVV10. Any one molecule's loss can relieve that, so a fast loss may only thin the layer.", "r²SCAN+rVV10": 0.21, "rev-vdW-DF2": 0.25, "optB88-vdW": 0.28, "HSE06-D3(BJ)": 0.29, "ωB97M-V": 0.35}], "agreement": {"margin": 0.03, "all methods": {"on_each_member's_sign": {"agree": 2, "disagree": 0}, "on_each_pair's_order": {"agree": 1, "disagree": 0}}, "rev-vdW-DF2 against r²SCAN+rVV10": {"on_each_member's_sign": {"agree": 2, "disagree": 0}, "on_each_pair's_order": {"agree": 1, "disagree": 0}, "mean_difference": -0.005, "mean_absolute_difference_as_percent_of_the_mean_size": 4.3, "mean_absolute_difference_in_changes_between_members_as_percent_of_their_mean_size": 5.4}, "optB88-vdW against r²SCAN+rVV10": {"on_each_member's_sign": {"agree": 2, "disagree": 0}, "on_each_pair's_order": {"agree": 1, "disagree": 0}, "mean_difference": 0.045, "mean_absolute_difference_as_percent_of_the_mean_size": 4.3, "mean_absolute_difference_in_changes_between_members_as_percent_of_their_mean_size": 3.0}, "HSE06-D3(BJ) against r²SCAN+rVV10": {"on_each_member's_sign": {"agree": 2, "disagree": 0}, "on_each_pair's_order": {"agree": 1, "disagree": 0}, "mean_difference": 0.03, "mean_absolute_difference_as_percent_of_the_mean_size": 4.8, "mean_absolute_difference_in_changes_between_members_as_percent_of_their_mean_size": 6.0}, "ωB97M-V against r²SCAN+rVV10": {"on_each_member's_sign": {"agree": 2, "disagree": 0}, "on_each_pair's_order": {"agree": 1, "disagree": 0}, "mean_difference": 0.17, "mean_absolute_difference_as_percent_of_the_mean_size": 16.2, "mean_absolute_difference_in_changes_between_members_as_percent_of_their_mean_size": 3.6}}}, {"quantity": "the fastest reaction's barrier from the bound molecule, in eV", "methods_and_checks": ["Each member is the first loss from one small, full layer, of a molecule from its better-held half (or of the nearest pairs, for a disulfide). A molecule's going back as it came is left out of the losses by heat. Which sorts were searched depends on what lies near those molecules, such as a proton of the face's, so a difference between members may be their packings' doing. A lower path, or another reaction altogether, may exist. Plane-wave PAW DFT on slabs in the DFT code. Learned potentials proposed the structures, r²SCAN+rVV10 converged them, and any other method is a single point on those. Energies have no zero-point terms. The fastest of the searched reactions is taken for each member, by transition-state theory at 250 °C and 10 Pa, so its sort can change along the series. No rate can exceed the gas's collisions with a site. A star marks what is bound to the surface, and an amorphous face is one small patch, whose sites may not be typical. A product can fall back until its by-product leaves, or until a further step uses it up, which is assumed to take a second. An H atom that splits off an arriving molecule on a metal is assumed not to return. This method's transition states missed our check against measurements: r²SCAN+rVV10 put 18 of 19, mostly of small molecules on silicon and metals, lower against the gas than experiments do, and was off by 0.38 eV on average (76% of their mean size, or 3.7 decades in a rate at 250 °C), and rev-vdW-DF2 by 0.30 eV (59%). A second check judged r²SCAN+rVV10's mean errors by pass marks that we fixed beforehand. Its measurements are mostly of small molecules, and its desorptions mostly of weakly bound ones, near 200 K. The 55 free-energy barriers to desorption from metals were 22% off, mostly too high, which passes, but is no better than guessing one value for all (rev-vdW-DF2 was 30% off, mostly too low, and misses). Without Au and Ag r²SCAN+rVV10's error is 32%, which would miss. The 31 on bare oxides and graphite were 18% off, which passes (rev-vdW-DF2 was 29% off, and misses). The 20 prefactors of desorption were 1.5 decades off, mostly too high, which only just passes, but is no better than guessing one value for all. The 16 free-energy barriers to a first reaction on metals were 26% off, mostly too low, which misses (rev-vdW-DF2 was 26% off, mostly too low, and misses). The 14 free-energy barriers to a layer's decomposition on metals were 51% off, mostly too high, which misses, and is no better than guessing one value for all (rev-vdW-DF2 was 50% off, and misses). The worst was four times too high, in a perfect layer that left its fragments no free site, and 3 more layers gave no value. The 10 chances that a precursor reacts at a collision were 4.2 decades off, too high in 8, which misses, and is no better than guessing one value for all (rev-vdW-DF2 was 4.0 decades off, too high in 8, and misses). About half of those references are our estimates from the dose that saturates a face, whereas the calculation is for its best site. The 12 chances that H₂ or CH₄ reacts at a collision with a metal were 1.6 decades off, too high in 12, which passes (rev-vdW-DF2 was 1.0 decades off, too high in 10, and passes). The 43 full layers' densities were 27% off, which misses. On metals the outcome was right for 42 of 43 molecules that react on heating, and 18 of 27 that leave whole, which misses. Another 5 of its slowest cases hadn't ended. No rate was checked for a precursor of Mo, Ru or Hf, on a native oxide, or for any precursor on a layer. These are calculated steps on ideal slabs, and no forecast of whether or where a film grows, even where the methods agree. A rule that we built on such steps called 22 of 50 published cases of selective deposition rightly (44%), where always saying “no selectivity” gets 25."], "members": [{"member": "H₂ [hydrogen]", "note": "CHO₂* + H₂ → HCOOH + H*. The layer is crowded, in that its weakest molecule gains 0.3 eV less than a lone one in r²SCAN+rVV10. Any one molecule's loss can relieve that, so a fast loss may only thin the layer.", "r²SCAN+rVV10": 1.99, "rev-vdW-DF2": 1.94, "optB88-vdW": 2.04, "HSE06-D3(BJ)": 1.99, "ωB97M-V": 2.22}, {"member": "H₂O [water]", "note": "CHO₂* + H₂O → HCOOH + OH*. The layer is crowded, in that its weakest molecule gains 0.3 eV less than a lone one in r²SCAN+rVV10. Any one molecule's loss can relieve that, so a fast loss may only thin the layer.", "r²SCAN+rVV10": 0.78, "rev-vdW-DF2": 0.7, "optB88-vdW": 0.78, "HSE06-D3(BJ)": 0.77, "ωB97M-V": 0.89}], "agreement": {"margin": 0.03, "all methods": {"on_each_member's_sign": {"agree": 2, "disagree": 0}, "on_each_pair's_order": {"agree": 1, "disagree": 0}}, "rev-vdW-DF2 against r²SCAN+rVV10": {"on_each_member's_sign": {"agree": 2, "disagree": 0}, "on_each_pair's_order": {"agree": 1, "disagree": 0}, "mean_difference": -0.065, "mean_absolute_difference_as_percent_of_the_mean_size": 4.7, "mean_absolute_difference_in_changes_between_members_as_percent_of_their_mean_size": 2.5}, "optB88-vdW against r²SCAN+rVV10": {"on_each_member's_sign": {"agree": 2, "disagree": 0}, "on_each_pair's_order": {"agree": 1, "disagree": 0}, "mean_difference": 0.025, "mean_absolute_difference_as_percent_of_the_mean_size": 1.8, "mean_absolute_difference_in_changes_between_members_as_percent_of_their_mean_size": 4.1}, "HSE06-D3(BJ) against r²SCAN+rVV10": {"on_each_member's_sign": {"agree": 2, "disagree": 0}, "on_each_pair's_order": {"agree": 1, "disagree": 0}, "mean_difference": -0.005, "mean_absolute_difference_as_percent_of_the_mean_size": 0.4, "mean_absolute_difference_in_changes_between_members_as_percent_of_their_mean_size": 0.8}, "ωB97M-V against r²SCAN+rVV10": {"on_each_member's_sign": {"agree": 2, "disagree": 0}, "on_each_pair's_order": {"agree": 1, "disagree": 0}, "mean_difference": 0.17, "mean_absolute_difference_as_percent_of_the_mean_size": 12.3, "mean_absolute_difference_in_changes_between_members_as_percent_of_their_mean_size": 9.9}}}, {"quantity": "the fastest reaction's effective free-energy barrier G at 250 °C and 10 Pa, in eV, such that its rate for a site is (kT/h) exp(−G/kT)", "methods_and_checks": ["Each member is the first loss from one small, full layer, of a molecule from its better-held half (or of the nearest pairs, for a disulfide). A molecule's going back as it came is left out of the losses by heat. Which sorts were searched depends on what lies near those molecules, such as a proton of the face's, so a difference between members may be their packings' doing. A lower path, or another reaction altogether, may exist. Plane-wave PAW DFT on slabs in the DFT code. Learned potentials proposed the structures, r²SCAN+rVV10 converged them, and any other method is a single point on those. Energies have no zero-point terms. The fastest of the searched reactions is taken for each member, by transition-state theory at 250 °C and 10 Pa, so its sort can change along the series. No rate can exceed the gas's collisions with a site. A star marks what is bound to the surface, and an amorphous face is one small patch, whose sites may not be typical. A product can fall back until its by-product leaves, or until a further step uses it up, which is assumed to take a second. An H atom that splits off an arriving molecule on a metal is assumed not to return. This method's transition states missed our check against measurements: r²SCAN+rVV10 put 18 of 19, mostly of small molecules on silicon and metals, lower against the gas than experiments do, and was off by 0.38 eV on average (76% of their mean size, or 3.7 decades in a rate at 250 °C), and rev-vdW-DF2 by 0.30 eV (59%). A second check judged r²SCAN+rVV10's mean errors by pass marks that we fixed beforehand. Its measurements are mostly of small molecules, and its desorptions mostly of weakly bound ones, near 200 K. The 55 free-energy barriers to desorption from metals were 22% off, mostly too high, which passes, but is no better than guessing one value for all (rev-vdW-DF2 was 30% off, mostly too low, and misses). Without Au and Ag r²SCAN+rVV10's error is 32%, which would miss. The 31 on bare oxides and graphite were 18% off, which passes (rev-vdW-DF2 was 29% off, and misses). The 20 prefactors of desorption were 1.5 decades off, mostly too high, which only just passes, but is no better than guessing one value for all. The 16 free-energy barriers to a first reaction on metals were 26% off, mostly too low, which misses (rev-vdW-DF2 was 26% off, mostly too low, and misses). The 14 free-energy barriers to a layer's decomposition on metals were 51% off, mostly too high, which misses, and is no better than guessing one value for all (rev-vdW-DF2 was 50% off, and misses). The worst was four times too high, in a perfect layer that left its fragments no free site, and 3 more layers gave no value. The 10 chances that a precursor reacts at a collision were 4.2 decades off, too high in 8, which misses, and is no better than guessing one value for all (rev-vdW-DF2 was 4.0 decades off, too high in 8, and misses). About half of those references are our estimates from the dose that saturates a face, whereas the calculation is for its best site. The 12 chances that H₂ or CH₄ reacts at a collision with a metal were 1.6 decades off, too high in 12, which passes (rev-vdW-DF2 was 1.0 decades off, too high in 10, and passes). The 43 full layers' densities were 27% off, which misses. On metals the outcome was right for 42 of 43 molecules that react on heating, and 18 of 27 that leave whole, which misses. Another 5 of its slowest cases hadn't ended. No rate was checked for a precursor of Mo, Ru or Hf, on a native oxide, or for any precursor on a layer. These are calculated steps on ideal slabs, and no forecast of whether or where a film grows, even where the methods agree. A rule that we built on such steps called 22 of 50 published cases of selective deposition rightly (44%), where always saying “no selectivity” gets 25."], "members": [{"member": "H₂ [hydrogen]", "note": "CHO₂* + H₂ → HCOOH + H*. In r²SCAN+rVV10 that rate is 10^-16.4 s⁻¹. The layer is crowded, in that its weakest molecule gains 0.3 eV less than a lone one in r²SCAN+rVV10. Any one molecule's loss can relieve that, so a fast loss may only thin the layer.", "r²SCAN+rVV10": 3.05, "rev-vdW-DF2": 3.0, "optB88-vdW": 3.07, "HSE06-D3(BJ)": 3.04, "ωB97M-V": 3.26}, {"member": "H₂O [water]", "note": "CHO₂* + H₂O → HCOOH + OH*. In r²SCAN+rVV10 that rate is 10^-2.3 s⁻¹. The layer is crowded, in that its weakest molecule gains 0.3 eV less than a lone one in r²SCAN+rVV10. Any one molecule's loss can relieve that, so a fast loss may only thin the layer.", "r²SCAN+rVV10": 1.59, "rev-vdW-DF2": 1.63, "optB88-vdW": 1.66, "HSE06-D3(BJ)": 1.67, "ωB97M-V": 1.73}], "agreement": {"margin": 0.05, "all methods": {"on_each_member's_sign": {"agree": 2, "disagree": 0}, "on_each_pair's_order": {"agree": 1, "disagree": 0}}, "rev-vdW-DF2 against r²SCAN+rVV10": {"on_each_member's_sign": {"agree": 2, "disagree": 0}, "on_each_pair's_order": {"agree": 1, "disagree": 0}, "mean_difference": -0.005, "mean_absolute_difference_as_percent_of_the_mean_size": 1.9, "mean_absolute_difference_in_changes_between_members_as_percent_of_their_mean_size": 6.2}, "optB88-vdW against r²SCAN+rVV10": {"on_each_member's_sign": {"agree": 2, "disagree": 0}, "on_each_pair's_order": {"agree": 1, "disagree": 0}, "mean_difference": 0.045, "mean_absolute_difference_as_percent_of_the_mean_size": 1.9, "mean_absolute_difference_in_changes_between_members_as_percent_of_their_mean_size": 3.4}, "HSE06-D3(BJ) against r²SCAN+rVV10": {"on_each_member's_sign": {"agree": 2, "disagree": 0}, "on_each_pair's_order": {"agree": 1, "disagree": 0}, "mean_difference": 0.035, "mean_absolute_difference_as_percent_of_the_mean_size": 1.9, "mean_absolute_difference_in_changes_between_members_as_percent_of_their_mean_size": 6.2}, "ωB97M-V against r²SCAN+rVV10": {"on_each_member's_sign": {"agree": 2, "disagree": 0}, "on_each_pair's_order": {"agree": 1, "disagree": 0}, "mean_difference": 0.175, "mean_absolute_difference_as_percent_of_the_mean_size": 7.5, "mean_absolute_difference_in_changes_between_members_as_percent_of_their_mean_size": 4.8}}}]}